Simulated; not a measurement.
{"material": "amorphous SiO₂/largely crystalline HfO₂ with an oxide layer of 75% Tl and 25% La", "family": "dipole layers between amorphous silica and largely crystalline hafnia", "design": {"dopant": "Tl", "codopant": "La", "share": 25}, "added_cations_1e14_per_cm2": {"La": 1.81, "Tl": 5.44}, "method": "Learned potentials made this structure. NEP89 quenched the two films, and PET-MAD relaxed them, and then, with every mass set to 25 u, melted the middle of the stack at 5000 K, held it at 3200 K for 4.5 ps, cooled it to 1400 K in 9 ps and then to 100 K, and relaxed it. r²SCAN at 500 eV (PAW, Γ point, dipole correction) then relaxed it for up to 12 steps, towards 0.12 eV/Å. Atoms tagged 0 stayed where the potentials put them, and those tagged 2 moved as one body. The undoped stacks' and crystalline oxides' values were calculated beforehand in the DFT code, with the same PAW files. A threshold shift is the vacuum step of a blank, which is the same stack with a layer of HfO₂, less this stack's.", "check_against_measurements": "This method missed its check: for six elements, differences between mean shifts were 0.32 V off, where 0.25 was allowed and predicting no change gives 0.44. That supports a large change's direction, and not its size. The other quantities are unchecked. No measured shift was compared for Tl.", "limits": "There is no silicon channel, gate metal or fixed charge, and the layer was put at the interface by hand. The potentials have no explicit long-range electrostatics. PET-MAD's energies favour large dipoles more than r²SCAN's do, so it probably exaggerates differences between layers. The slab's free faces can set its gap. The melt's height is fixed by an assumed volume for each oxide, which the added thickness mostly repeats.", "note": "This is one small glass. Its step scatters from glass to glass by 0.6 to 1.2 V, depending on the layer, so only the mean of many is a prediction. A state's shares are as the DFT code divides it among the atoms, and another division would give other shares.", "zero_of_the_shifts": "The blank only adds HfO₂ to HfO₂, which should shift nothing, yet its vacuum step lies 0.26 ± 0.05 V from that of the stack with no layer, for an unknown cause. So the zero of these shifts is unsure by about that much, and those from the blank were mostly more negative than the measured ones.", "threshold_shift_of_all_cells_V": {"mean": -1.09, "standard_error": 0.087, "cells": 125, "mean_from_the_stack_with_no_layer": -0.82}, "r2SCAN": {"vacuum_step_hafnia_less_silica_eV": -0.629, "slab_gap_eV": 3.075, "highest_filled_state_shares": {"O": 0.53, "Si": 0.01, "Hf": 0.02, "La": 0.01, "Tl": 0.42}, "lowest_empty_state_shares": {"O": 0.27, "Si": 0.01, "Hf": 0.09, "La": 0.03, "Tl": 0.62}, "threshold_shift_V": -0.998, "largest_force_left_eV_per_angstrom": 0.043, "dopants": {"La": {"effective_coordination_number": 4.47, "oxygen_bond_angstrom": 2.362, "share_of_its_oxygens_on_Si": 0.33, "share_of_its_oxygens_on_Hf": 0.67}, "Tl": {"effective_coordination_number": 2.6, "oxygen_bond_angstrom": 2.482, "share_of_its_oxygens_on_Si": 0.27, "share_of_its_oxygens_on_Hf": 0.73}}, "Si_O_Si_bridges": 46, "oxygens_on_one_Si": 4, "O_O_bonds": 0}, "structure_from_the_learned_potentials": {"cell_angstrom": [10.5, 10.5, 29.0], "elements": "O O O Si O Si Si Si O O O O O O Si O Si Si O O O O O O Si O Si O O Si Si Si O Si O O O Si Si O O O O O O O O Si O O O Si O Si O O O O O O Si O Si O Si O Si O Si O Si O O O O O O O Hf O O O O O O Hf Hf Hf O Hf O Hf O O Hf O O O O O O O O O O Hf O O Hf O O O O Hf O Hf Hf O O O O Hf O Hf O O Hf O O O Hf Hf O O Hf Hf Hf Hf O Hf Hf O O Hf La Tl O La O Tl O Tl O O O Tl Tl Tl", "tags": "10100011111111100111100011000101010111110011101110101110000000100111000011211211212212221111122212121121122211221111222221211221111121222221222111111111111111", "positions_angstrom": [[5.113, 7.98, 11.453], [4.009, 0.845, 5.754], [1.621, 1.32, 11.999], [4.506, 9.771, 5.869], [3.148, 3.468, 6.221], [2.521, 4.906, 6.818], [3.135, 4.902, 9.743], [9.025, 2.958, 9.312], [5.504, 1.855, 10.432], [9.643, 5.724, 11.274], [9.974, 2.148, 13.209], [0.021, 8.739, 12.302], [1.576, 5.229, 10.068], [8.202, 7.723, 12.363], [6.493, 2.848, 11.255], [4.399, 2.02, 8.114], [7.486, 9.611, 6.06], [4.1, 2.008, 9.675], [7.132, 1.986, 12.512], [3.085, 0.76, 9.946], [6.417, 9.858, 12.668], [7.993, 0.663, 5.919], [10.472, 0.589, 6.304], [8.596, 8.468, 5.646], [5.358, 9.592, 11.457], [6.96, 6.164, 10.785], [9.773, 7.464, 6.202], [3.448, 8.718, 5.158], [9.188, 4.302, 8.331], [2.728, 0.276, 11.44], [3.411, 1.947, 6.817], [8.153, 6.119, 11.921], [0.634, 7.739, 5.313], [0.392, 2.456, 11.938], [2.069, 1.305, 7.475], [2.376, 9.209, 11.631], [1.488, 6.617, 12.208], [9.048, 8.897, 11.652], [0.733, 5.35, 11.446], [7.702, 3.188, 10.205], [2.666, 6.396, 6.11], [0.243, 10.16, 8.699], [9.03, 8.693, 10.045], [3.341, 3.355, 10.14], [0.982, 3.974, 12.258], [9.349, 5.873, 6.129], [5.801, 9.799, 9.878], [1.27, 8.076, 11.532], [0.978, 7.903, 9.954], [8.902, 1.745, 8.197], [5.661, 4.028, 11.853], [9.834, 4.478, 6.843], [4.229, 5.859, 10.441], [7.55, 0.498, 12.931], [10.214, 2.594, 10.422], [1.863, 9.152, 6.998], [10.144, 7.732, 7.779], [6.03, 9.548, 5.288], [9.42, 3.087, 6.038], [0.948, 4.583, 6.992], [9.185, 1.55, 6.597], [3.348, 5.159, 8.175], [5.528, 6.819, 10.354], [7.209, 9.273, 7.623], [2.166, 7.961, 5.884], [4.219, 0.109, 12.086], [10.331, 8.636, 9.078], [7.859, 0.481, 14.514], [1.078, 0.036, 7.359], [4.611, 9.432, 7.467], [5.838, 8.989, 8.421], [5.655, 7.423, 8.81], [0.599, 4.429, 20.086], [8.664, 6.248, 18.169], [1.724, 4.39, 23.79], [8.367, 4.365, 19.814], [0.614, 7.872, 20.203], [4.163, 0.88, 23.84], [9.915, 0.904, 18.329], [7.901, 5.263, 13.259], [1.759, 2.643, 21.833], [8.417, 0.852, 19.794], [1.723, 0.889, 23.786], [6.976, 7.884, 23.791], [0.614, 0.9, 20.102], [5.601, 4.384, 22.317], [0.352, 4.386, 22.314], [8.269, 6.133, 23.414], [3.381, 2.722, 18.076], [7.296, 2.605, 19.659], [0.629, 9.569, 18.21], [1.999, 6.112, 19.695], [0.669, 6.266, 18.132], [4.166, 4.382, 23.841], [5.6, 0.882, 22.318], [9.414, 0.885, 23.842], [5.933, 9.656, 18.237], [1.761, 9.634, 21.832], [9.824, 4.52, 16.24], [9.416, 4.384, 23.84], [3.131, 0.921, 19.878], [3.114, 7.833, 19.856], [9.732, 2.637, 22.024], [5.884, 6.037, 18.222], [3.159, 4.379, 20.026], [8.267, 9.632, 23.416], [9.737, 9.638, 22.027], [4.484, 2.632, 22.027], [7.273, 9.645, 19.724], [5.882, 2.7, 18.222], [7.011, 6.135, 21.831], [9.735, 6.135, 22.021], [8.407, 7.929, 20.049], [4.622, 4.373, 18.631], [5.866, 7.863, 20.105], [9.813, 4.402, 18.314], [8.266, 2.634, 23.417], [4.486, 9.631, 22.024], [7.012, 9.629, 21.833], [6.975, 4.386, 23.787], [1.725, 7.883, 23.784], [4.605, 0.934, 18.407], [1.762, 6.131, 21.828], [9.832, 7.91, 18.634], [8.64, 2.615, 17.978], [4.486, 6.132, 22.024], [0.35, 0.888, 22.317], [5.882, 0.889, 20.136], [3.398, 9.628, 18.159], [4.821, 8.086, 16.348], [2.031, 9.64, 19.698], [1.99, 2.648, 19.714], [9.417, 7.882, 23.837], [10.194, 1.051, 16.27], [0.352, 7.884, 22.312], [5.604, 7.882, 22.317], [3.016, 6.132, 23.413], [3.016, 2.634, 23.415], [4.166, 7.882, 23.841], [7.259, 6.141, 19.709], [3.017, 9.631, 23.415], [7.009, 2.633, 21.834], [6.972, 0.883, 23.787], [4.598, 7.794, 18.375], [6.407, 9.671, 15.987], [1.757, 5.937, 15.917], [8.721, 10.434, 11.97], [8.959, 2.63, 15.149], [3.377, 6.001, 18.056], [5.431, 4.945, 13.821], [4.779, 0.658, 16.35], [2.094, 2.382, 15.928], [0.68, 2.678, 18.178], [5.876, 4.385, 20.214], [8.598, 9.51, 17.948], [10.185, 9.489, 15.219], [2.992, 9.53, 15.768], [8.328, 6.402, 15.435]]}, "structure_after_r2SCAN": {"cell_angstrom": [10.5, 10.5, 29.0], "elements": "O O O Si O Si Si Si O O O O O O Si O Si Si O O O O O O Si O Si O O Si Si Si O Si O O O Si Si O O O O O O O O Si O O O Si O Si O O O O O O Si O Si O Si O Si O Si O Si O O O O O O O Hf O O O O O O Hf Hf Hf O Hf O Hf O O Hf O O O O O O O O O O Hf O O Hf O O O O Hf O Hf Hf O O O O Hf O Hf O O Hf O O O Hf Hf O O Hf Hf Hf Hf O Hf Hf O O Hf La Tl O La O Tl O Tl O O O Tl Tl Tl", "tags": "10100011111111100111100011000101010111110011101110101110000000100111000011211211212212221111122212121121122211221111222221211221111121222221222111111111111111", "positions_angstrom": [[5.156, 7.99, 11.462], [4.009, 0.845, 5.754], [1.637, 1.362, 11.978], [4.506, 9.771, 5.869], [3.148, 3.468, 6.221], [2.521, 4.906, 6.818], [3.126, 4.919, 9.74], [9.032, 2.966, 9.291], [5.495, 1.887, 10.417], [9.643, 5.738, 11.246], [9.884, 2.198, 13.022], [-0.03, 8.728, 12.245], [1.568, 5.26, 10.037], [8.152, 7.721, 12.294], [6.482, 2.903, 11.208], [4.399, 2.02, 8.114], [7.486, 9.611, 6.06], [4.086, 2.02, 9.672], [7.137, 2.053, 12.45], [3.091, 0.756, 9.942], [6.453, 9.934, 12.638], [7.993, 0.663, 5.919], [10.472, 0.589, 6.304], [8.596, 8.468, 5.646], [5.381, 9.607, 11.448], [6.954, 6.14, 10.736], [9.773, 7.464, 6.202], [3.448, 8.718, 5.158], [9.188, 4.302, 8.331], [2.733, 0.291, 11.443], [3.411, 1.947, 6.817], [8.14, 6.107, 11.873], [0.634, 7.739, 5.313], [0.41, 2.492, 11.854], [2.069, 1.305, 7.475], [2.348, 9.24, 11.672], [1.485, 6.638, 12.186], [9.011, 8.884, 11.576], [0.733, 5.377, 11.416], [7.71, 3.216, 10.177], [2.666, 6.396, 6.11], [0.243, 10.16, 8.699], [9.014, 8.628, 9.983], [3.321, 3.368, 10.132], [1.006, 3.999, 12.213], [9.349, 5.873, 6.129], [5.807, 9.811, 9.866], [1.258, 8.101, 11.52], [1.013, 7.934, 9.935], [8.902, 1.745, 8.197], [5.647, 4.07, 11.823], [9.834, 4.478, 6.843], [4.208, 5.887, 10.446], [7.624, 0.573, 12.804], [10.268, 2.628, 10.332], [1.863, 9.152, 6.998], [10.144, 7.732, 7.779], [6.03, 9.548, 5.288], [9.42, 3.087, 6.038], [0.948, 4.583, 6.992], [9.185, 1.55, 6.597], [3.348, 5.159, 8.175], [5.526, 6.823, 10.347], [7.209, 9.273, 7.623], [2.166, 7.961, 5.884], [4.23, 0.109, 12.075], [10.343, 8.633, 9.066], [7.994, 0.603, 14.359], [1.078, 0.036, 7.359], [4.611, 9.432, 7.467], [5.838, 8.989, 8.421], [5.655, 7.423, 8.81], [0.532, 4.909, 19.678], [8.572, 6.704, 17.761], [1.661, 4.851, 23.37], [8.296, 4.82, 19.402], [0.539, 8.322, 19.782], [4.1, 1.342, 23.42], [9.843, 1.38, 17.956], [7.902, 5.234, 13.202], [1.696, 3.104, 21.413], [8.345, 1.31, 19.402], [1.66, 1.351, 23.366], [6.913, 8.346, 23.371], [0.559, 1.367, 19.694], [5.538, 4.845, 21.897], [0.289, 4.848, 21.894], [8.206, 6.594, 22.994], [3.313, 3.159, 17.654], [7.214, 3.066, 19.243], [0.527, 10.039, 17.817], [1.907, 6.566, 19.282], [0.578, 6.722, 17.707], [4.103, 4.844, 23.421], [5.537, 1.343, 21.898], [9.35, 1.347, 23.422], [5.817, 10.028, 17.892], [1.698, 10.096, 21.412], [9.706, 4.902, 15.847], [9.353, 4.846, 23.42], [3.075, 1.378, 19.466], [3.024, 8.304, 19.436], [9.669, 3.099, 21.604], [5.795, 6.502, 17.809], [3.095, 4.837, 19.612], [8.204, 10.094, 22.996], [9.674, 10.099, 21.607], [4.421, 3.094, 21.607], [7.207, 10.097, 19.326], [5.816, 3.18, 17.795], [6.948, 6.596, 21.411], [9.672, 6.596, 21.601], [8.338, 8.382, 19.644], [4.545, 4.826, 18.209], [5.792, 8.291, 19.716], [9.741, 4.854, 17.924], [8.203, 3.096, 22.997], [4.422, 10.093, 21.604], [6.949, 10.09, 21.414], [6.912, 4.848, 23.367], [1.662, 8.345, 23.364], [4.555, 1.39, 17.965], [1.698, 6.593, 21.408], [9.75, 8.366, 18.229], [8.553, 3.062, 17.573], [4.423, 6.594, 21.604], [0.286, 1.35, 21.897], [5.818, 1.355, 19.694], [3.298, 10.114, 17.714], [4.66, 8.465, 15.951], [1.96, 10.118, 19.275], [1.951, 3.102, 19.305], [9.354, 8.344, 23.417], [10.163, 1.54, 15.927], [0.289, 8.345, 21.892], [5.541, 8.343, 21.897], [2.953, 6.593, 22.993], [2.952, 3.095, 22.996], [4.102, 8.343, 23.421], [7.169, 6.597, 19.298], [2.954, 10.092, 22.995], [6.946, 3.094, 21.414], [6.909, 1.345, 23.367], [4.496, 8.255, 17.992], [6.412, 9.902, 15.674], [1.921, 6.608, 15.558], [8.704, 10.449, 11.784], [8.757, 3.052, 14.808], [3.277, 6.453, 17.653], [5.299, 5.029, 13.761], [4.906, 1.084, 15.955], [1.806, 2.965, 15.534], [0.599, 3.158, 17.803], [5.806, 4.843, 19.79], [8.488, 9.962, 17.542], [10.268, 9.914, 15.053], [3.043, 10.142, 15.28], [8.412, 6.813, 15.166]]}, "run_times": ["melt and quench of 2 cells with the learned potential PET-MAD, 64 runs (158 atoms): 2,806 to 4,915 s each on 4 vCPUs (AMD EPYC, Intel Xeon).", "r²SCAN relaxation, 125 runs (158 atoms): 82 to 870 s each on 16 vCPUs (AMD EPYC, Intel Xeon).", "HSE06 single point, 4 runs (158 atoms): 416 to 994 s each on 16 vCPUs (AMD EPYC, Intel Xeon)."]}